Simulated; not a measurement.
{"formula": "HfAu6Al", "space_group": "C2/m", "property": "Mössbauer parameters", "of": {"nucleus": "197Au"}, "method": {"name": "r²SCAN", "program": "dft", "known_error": "Those of linear gold(I) were 11 to 38% too small, and those of square-planar gold(III) up to 1.9 mm/s off, most of all where the measured one is near zero."}, "notes": ["Spin–orbit coupling is left out, which can move the gradients at and beside Hf and Au. In our tests it moved some heavy elements' by next to nothing, and Bi's in Bi₂Se₃ by over half.", "Where the asymmetry is near 1, the signs and Vzz's axis say little."], "values": {"sites": {"Au1": {"isomer_shift_mm_per_s": null, "quadrupole_splitting_mm_per_s": 1.05, "Vzz_1e21_V_per_m2": 9.77, "asymmetry": 0.32, "Vzz_axis": "at 69° to its shortest bond (to Al)"}, "Au2": {"isomer_shift_mm_per_s": null, "quadrupole_splitting_mm_per_s": -0.51, "Vzz_1e21_V_per_m2": -4.3, "asymmetry": 0.9, "Vzz_axis": "at 35° to its shortest bond (to Al)"}, "Au3": {"isomer_shift_mm_per_s": null, "quadrupole_splitting_mm_per_s": 0.38, "Vzz_1e21_V_per_m2": 3.38, "asymmetry": 0.63, "Vzz_axis": "at 52° to its shortest bond (to Al)"}}}, "structure": {"cell": {"a": 9.125, "b": 4.26, "c": 7.903, "beta": 115.24}, "sites": [["Hf", "2a", 0, 0, 0], ["Au", "4i", 0.2337, 0, 0.375], ["Au", "4i", 0.2524, 0, 0.8696], ["Au", "4i", 0.4915, 0, 0.2572], ["Al", "2c", 0, 0, 0.5]], "relaxed_in": "r²SCAN", "starting_structure": "a calculated one from the Alexandria database"}, "ground_state": {"method": "r²SCAN", "program": "dft", "energy_above_hull_meV_per_atom": 57, "magnetic_order": "none"}, "notes_on_the_results": {"notes": ["The parameters are for atoms at rest. Velocities are for the γ ray of 77.3 keV. The splitting has the sign of eQVzz, for the ground level's tabulated quadrupole moment Q of +547 mb (Stone, IAEA, INDC(NDS)-0833, 2021). A site's number counts its element's sites in the structure's order.", "At Au1 the isomer shift comes out as +1.38 mm/s.", "At Au2 the isomer shift comes out as +2.02 mm/s.", "At Au3 the isomer shift comes out as +1.22 mm/s.", "By Löwdin's projections in the DFT code, Au1's d orbitals hold 9.66 electrons, and dxy + dx²−y² − (dxz + dyz)/2 − dz² is +0.03, with z along the axis of Vzz; Au2's d orbitals hold 9.62 electrons, and dxy + dx²−y² − (dxz + dyz)/2 − dz² is +0.02, with z along the axis of Vzz; Au3's d orbitals hold 9.66 electrons, and dxy + dx²−y² − (dxz + dyz)/2 − dz² is 0.00, with z along the axis of Vzz. These counts move charge from anions to cations, so they compare only between sites with like neighbours, and to about 0.03 electron. A positive imbalance makes Vzz more positive, but uneven p orbitals, which aren't counted, often outweigh it.", "The isomer shift is against a source in Pt, from the density at the nucleus by a straight line that is fitted to the measured shifts of 12 sites. It misses those by nearly a fifth of their range, so the shift isn't given as a value."]}, "run_times": {"this_property": ["r²SCAN single point with electric field gradients (8 atoms, 2,880 k-points): 47 s on 16 vCPUs (Intel Xeon).", "r²SCAN single point with electric field gradients on a coarser k-mesh as a check (8 atoms, 1,536 k-points): 2.2 min on 4 vCPUs (Intel Xeon).", "r²SCAN single point (8 atoms, 720 k-points): 17 s on 16 vCPUs (AMD EPYC).", "Together these used 26 vCPU-minutes."]}}